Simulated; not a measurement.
{"formula": "Sr2YbNbO6", "space_group": "P2_1/c", "property": "a calculation that gave no result", "of": "the electronic and static permittivities, Born charges and optical vibrations at Γ", "method": {"name": "the dielectric response, starting from the crystal as relaxed in r²SCAN", "program": "our DFT code", "in_general": "Perturbation theory gives the electronic permittivity and, except in most magnets, the Born charges. Where it can't take the ground state's functional, another stands in. Harmonic vibrations give the ions' part. Against measurements, r²SCAN's electronic permittivity was typically 5% off (HSE06's 2%), at worst 31% high or 66% low, and the top frequency 3%. Across 120 crystals, r²SCAN's static permittivity was typically 4% off below 20, and 21% above. Our DFT code gives the electrons' response and force constants. A repeat uses VASP. Our own scripts take slopes where runs give only forces or Berry phases, impose symmetry and sum rules, find the modes, and apply Gonze and Lee's formulas."}, "notes": ["Its times may leave out other runs that it had begun."], "structure": {"cell": {"a": 5.786, "b": 5.833, "c": 10.013, "beta": 125.09}, "sites": [["Sr", "4e", 0.257, 0.0336, 0.7498], ["Yb", "2a", 0, 0, 0], ["Nb", "2d", 0.5, 0, 0.5], ["O", "4e", 0.1867, 0.0221, 0.2631], ["O", "4e", 0.2654, 0.7019, 0.0383], ["O", "4e", 0.3435, 0.2257, 0.0427]], "relaxed_in": "r²SCAN", "starting_structure": "a measured one from the Crystallography Open Database"}, "notes_on_the_results": {"notes": ["The electrons did not reach self-consistency."]}, "run_times": {"this_calculation": ["Our DFT code, r²SCAN single point with Berry-phase polarisation, with its SCF unconverged, 20 runs (40 atoms, 112 k-points, spin-polarised): 15 to 40 min each on 16 vCPUs, summing to 8.5 h.", "Our DFT code, r²SCAN single point with Berry-phase polarisation, 4 runs (40 atoms, 112 k-points, spin-polarised): 18 to 36 min each on 16 vCPUs, summing to 1.7 h.", "Together these used 163 vCPU-hours."]}}